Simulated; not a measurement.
{"formula": "Y4Pd12P", "space_group": "Im-3m", "property": "electric field gradients and quadrupole couplings", "method": {"name": "r²SCAN", "program": "dft", "known_error": "In our tests on 74 crystals, 83 quadrupole couplings of various elements lay typically 10% from the measured ones, and within 25% four times in five, though small ones can be far off."}, "notes": ["The gradients are for atoms at rest. Vzz is the tensor's principal value of largest size. A site's number counts its element's sites in the structure's order."], "caution": "Some of these results are doubtful; see the notes after them.", "values": {"sites": {"Y": {"Vzz_1e21_V_per_m2": 0.15, "asymmetry": 0.0, "Vzz_axis": "along ⟨111⟩"}, "Pd1": {"Vzz_1e21_V_per_m2": null}, "Pd2": {"Vzz_1e21_V_per_m2": null}, "P": {"Vzz_1e21_V_per_m2": 0.0}}}, "structure": {"cell": {"a": 8.357}, "sites": [["Y", "8c", 0.25, 0.25, 0.25], ["Pd", "12d", 0.25, 0, 0.5], ["Pd", "12e", 0.2752, 0, 0], ["P", "2a", 0, 0, 0]], "relaxed_in": "r²SCAN", "starting_structure": "a calculated one from the Alexandria database"}, "ground_state": {"method": "r²SCAN", "program": "dft", "energy_above_hull_meV_per_atom": 0, "magnetic_order": "none"}, "notes_on_the_results": {"notes": ["In 10²¹ V/m², Vzz comes out as −8.81 (asymmetry 0.00) at Pd1 and −5.8 (asymmetry 0.00) at Pd2. That isn't given as a value, since it's what is left of large parts that cancel, on which our codes have disagreed.", "At Y, a coarser mesh of k-points changes the gradient by 23%.", "Among the atoms of Y, Vzz lies along 4 different directions."]}, "run_times": {"this_property": ["r²SCAN single point with electric field gradients (17 atoms, 9×9×9 k-mesh): 13 s on 16 vCPUs (Intel Xeon).", "r²SCAN single point with electric field gradients (17 atoms, 7×7×7 k-mesh): 31 s on 4 vCPUs (Intel Xeon).", "Together these used 5.5 vCPU-minutes."]}}